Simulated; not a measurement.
{"formula": "LaPdSbO6", "space_group": "P312", "property": "point defect", "of": {"defect": "Fe on Sb's site"}, "method": {"name": "r²SCAN supercell at one k-point, searched from several starting structures in PBEsol, relaxed in VASP, given its energies by single points in our DFT code, corrected for its size, and set against HSE06's band edges", "program": "VASP 6.6.1 for the supercells' structures, with our DFT code for their energies, our DFT code for the band edges and the permittivity, and pydefect 0.10.1 for the correction", "known_error": "Twenty-nine levels of Ti to Cu, nearly all in tetrahedral semiconductors, were 0.2 eV from measured ones on average, but both in gaps of over 3.5 eV were 0.8 too high; formation energies were 0.5 eV off for Schottky and Frenkel pairs, nearly all in halides, and a like calculation of neutral oxygen vacancies was 0.8 eV off. All those tests but the oxygen vacancies' had VASP's energies for the supercells, and not our DFT code's. The cells weren't relaxed again in our DFT code, which would usually change the energies only slightly. A capture's relaxation and emission peak are more sensitive to that."}, "notes": ["Charges from +1 to −3 were calculated, in a supercell of 72 atoms whose images lie 10.5 Å apart. There, at one mean-value k-point, away from Γ, VASP relaxed 23 defect structures with PBEsol, and then, with r²SCAN, the best at each charge that the defect held. A relaxation stops, often at its first step in the second functional, once it is predicted to gain under 4 meV more in the first or 8 meV in the second, and that gain is counted. One that runs out of steps may have up to 50 meV left. The size correction (after Kumagai and Oba) uses a static permittivity of 12.9 to 15.3 by axis.", "The remaining notes are on the crystal's structure and ground state.", "In our tests on compounds of Rh, Ir, Pd, Pt or Au with oxygen or a halogen, the gap in r²SCAN was typically 30 to 50% narrower than HSE06's, which may itself be too wide."], "caution": "Some of these results are doubtful; see the notes after them.", "values": {"host_band_gap_eV": 3.55, "stable_charges": [1, 0, -1, -2], "transition_levels": [{"charges": "+1/0", "above_valence_band_eV": 0.94, "below_conduction_band_eV": 2.61}, {"charges": "0/-1", "above_valence_band_eV": 2.41, "below_conduction_band_eV": 1.14}, {"charges": "-1/-2", "above_valence_band_eV": 2.72, "below_conduction_band_eV": 0.83}], "formation_energy_with_fermi_level_at_valence_band_top_eV": {"+1": -0.16, "0": 0.78, "-1": 3.19, "-2": 5.91, "-3": 10.02}, "formation_energy_with_fermi_level_in_mid_gap_eV": 0.78, "growth_for_these_energies": {"chemical_potentials_from_elements_at_0_K_eV": {"Fe": -3.45, "Sb": -4.44}, "in_equilibrium_with": ["solid LaSbO₄ from the Materials Project", "solid Fe₂O₃ from the Materials Project", "solid PdO from the Materials Project", "solid LaPd₂O₄ from the Materials Project"]}, "unpaired_electrons": {"+1": 4, "0": 3, "-1": null, "-2": 5}, "capture_of_a_carrier": {"charge_before": -1, "captures": "hole", "zero_phonon_line_eV": 2.41, "relaxation_energy_eV": 0.45, "mean_phonon_energy_meV": 56, "huang_rhys_factor": null, "classical_barrier_to_nonradiative_capture_eV": null, "emission_peak_if_radiative_eV": 1.97, "emission_width_at_300_K_eV": 0.42}}, "structure": {"cell": {"a": 5.232, "c": 5.237}, "sites": [["La", "1a", 0, 0, 0], ["Pd", "1d", "1/3", "2/3", 0.5], ["Sb", "1f", "2/3", "1/3", 0.5], ["O", "6l", 0.3673, 0.0014, 0.7107]], "relaxed_in": "r²SCAN", "starting_structure": "a calculated one, made by putting other elements into a structure from the Materials Project or the Crystallography Open Database and relaxing it with the learned potential PET-OMat"}, "ground_state": {"method": "r²SCAN", "program": "our DFT code", "energy_above_hull_meV_per_atom": 0, "magnetic_order": "none"}, "notes_on_the_results": {"notes": ["Aligned by the mean electrostatic potential, HSE06's valence-band top lies 0.92 eV below r²SCAN's, and its conduction-band bottom 0.44 eV above r²SCAN's, whose gap is 2.19 eV with the supercell's settings. These values leave out spin–orbit coupling, which narrows the ground state's gap by 0.05 eV. Unless it is said below, a deep level stays put while those edges move, so its depth changes by that edge's shift.", "The formation energies and levels are from single points in our DFT code with r²SCAN, at the same k-point, on the structures that VASP relaxed: the perfect cell's and the defect's at charges of +1, 0, −1, −2 and −3. The elements' energies are our DFT code's too, as the chemical potentials are. The structures, the spins, the orbitals that decide which states count and the relaxation that follows a capture are VASP's. So are r²SCAN's own gap and band edges above, and the energy by which the perfect crystal traps a carrier, which therefore compares only roughly with the energies here.", "At a charge of −2, with five unpaired electrons and 85% of the atoms' spin on one Fe, it has 6 O at 2.01 Å, where Sb had 6 O at 1.99 Å. At a charge of −1, with two unpaired electrons and 87% of the atoms' spin on one Fe, it has 6 O at 1.88 Å, where Sb had 6 O at 1.99 Å. At a charge of 0, with three unpaired electrons and 84% of the atoms' spin on one Fe, it has 6 O at 1.86 Å, where Sb had 6 O at 1.99 Å. At a charge of +1, with four unpaired electrons and 63% of the atoms' spin on one Fe, it has 6 O at 1.85 Å, where Sb had 6 O at 1.99 Å.", "By these energies the crystal can't form from O₂ at 1000 K and 1 bar (−1.10 eV for O), so the growth that needs the least of that gas is taken, whether or not it is the best.", "At a charge of −1 the defect can capture a hole from the valence-band top, which frees 2.41 eV. The atoms then move, by 1.8 amu^½ Å in mass-weighted distance, and give 0.45 eV to phonons, so the emission peaks at 1.97 eV. Of that relaxation, 0.27 eV is the correction for the cell's size, mostly for the ions' polarisation beyond it. The motion and its forces are only those within the cell. By the forces that set off that motion, the phonons' mean energy is 56 meV. That makes the band 0.37 eV wide at half its height in the cold, and 0.42 eV at 300 K. The classical barrier to capture and the Huang–Rhys factor are too sensitive to the small forces that were left on the initial structure to be given. Any error in HSE06's gap passes into these energies. Stiff modes rule the phonons' mean energy, so a Huang–Rhys factor made from it would be a lower bound. This isn't the light of a transition within Fe's own d or f shells, which wasn't calculated. The hole is taken from its band's edge, though by this method it first traps itself in this crystal, by 0.40 eV, which would lower the zero-phonon line by as much. In our tests in GaN, this method's emission peaks were 0.15 to 0.9 eV too low.", "Where Fe has a partly filled d or f shell, its levels are less sure, since r²SCAN misplaces such a shell. The spin isn't settled, since with four unpaired electrons the charge of −1 lies only about 0.06 eV higher than with two.", "With the Fermi level less than 0.16 eV above the valence-band top, or less than 0.59 eV below the conduction-band bottom, its energy is below zero, so it would form until it had pushed the Fermi level back.", "At a charge of −3, where it isn't stable, the last carriers may be the band's own, which only so small a cell holds near the defect. By this method, the last electron at a charge of −2 is bound hardly more deeply, if at all, than one that traps itself in the perfect crystal, which gains 0.79 eV with its self-interaction avoided. So it may belong or pass to the host, and that charge may not be stable. Only the nearest neighbours are listed, so longer bonds may be left out. In such a compound of Pd, HSE06's gap may be too wide as well as too narrow, and the levels' depths err with it. The edges' error also passes into the formation energies of charged states, and of those with a shallow or localised carrier."]}, "run_times": {"this_property": ["Our DFT code, r²SCAN single point, 7 runs: from 6 s (9 atoms, 81 k-points) to 2.1 min (72 atoms, 1 k-point, spin-polarised, charged cell) on 4 vCPUs, summing to 8.7 min.", "Our DFT code, HSE06 single point with band energies (9 atoms, 81 k-points, bands at 7 k-points): 1.8 min on 16 vCPUs (AMD EPYC).", "Our DFT code, r²SCAN single point with band energies (9 atoms, 6×6×6 k-mesh, bands at 4 k-points): 10 s on 4 vCPUs (AMD EPYC).", "Our DFT code, r²SCAN DFPT Γ-point phonons, permittivity and Born charges with their ground state (9 atoms, 5×5×5 k-mesh, further k-points of its own for the field's response): 99 s on 4 vCPUs (Intel Xeon Platinum 8259CL).", "pydefect, finite-size charge corrections, 27 runs: 2 to 4 s each on 4 vCPUs, summing to 61 s.", "Its runs, timed or not, include those on the perfect crystal, and any on an element, but not those behind its hull of competing phases."]}}